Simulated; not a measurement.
{"step": "SiH2Br2* → SiHBr2* + H*", "face": "C54-TiSi₂(131)", "about": "Part of a network of reactions for the thermal atomic layer deposition of TiSi2 on itself. The slab was cut from the crystal at rev-vdW-DF2's lattice (a = 4.805, b = 8.267, c = 8.541 Å), and is 7.5 Å thick, with its lowest 50% of atoms held and Si and Ti outermost. In rev-vdW-DF2 its surface energy is 10% above that of the lowest face that was tried, (111), at chemical potentials midway between those of the film's equilibria with its two neighbouring solids. In rev-vdW-DF2's tests of this slab with Cl, CO and an adatom, a finer k-mesh than the energies' moved an energy of adsorption by up to 0.01 eV (0.8%), a wider cell (where the site was the same) by 0.008 eV (0.5%), and more held layers by 0.01 eV (0.7%), where the percentages are of those energies' mean size. By rev-vdW-DF2's static energies this ending would take up more Si even at the film's Si-poor limit, so a lone fragment here binds to a face that would probably be partly covered. The film is taken to be this form of the crystal, though it may grow in another, or be amorphous.", "method": "Plane-wave PAW DFT in our DFT code. rev-vdW-DF2 made the structures and vibrations, from starts that learned potentials proposed, and r²SCAN+rVV10, optB88-vdW and RPBE are single points on those structures. optB88-vdW is close kin to rev-vdW-DF2, so their agreement shows little, and RPBE has no dispersion, so it binds large fragments too weakly. A star marks what is adsorbed. Each fragment is alone in its cell on a clean face, where a film that grows is crowded and rough. Energies are electronic, with no zero-point energy unless they say so. The slab is Ti24Si48, with its lowest 36 atoms held, in a cell of 1.11 nm² by 25 Å, with a dipole correction. Its k-mesh is 2×2 shifted for structures and 3×3 shifted for energies, which are extrapolated from a Gaussian smearing of 0.2 eV. Each energy had a search for lower electronic states. rev-vdW-DF2's also tested for a magnet, and the other methods have spin only where it found one. Wavenumbers are with the slab held still, so by the reduced mass the stretch of a bond to one of its atoms is too low, by up to about half where that atom is much the lighter. Reactants and products are each at their lowest found, and apart, from runs that aren't among those timed here. For a metal complex that any cycle doses, a whole silane, H2, O2, O3 and N2O, that is only among the forms in which it lands from the gas. Free molecules and solids were relaxed in rev-vdW-DF2 too, in cells and meshes of their own, and each method has one cutoff for them and the slab. Atoms count as bonded within 1.22 times the sum of their covalent radii plus 0.1 Å, and hollows of different stacking aren't told apart.", "search": "The learned potential PET-MAD began 18 scans and 40 guesses with the bonds half made, and refined the lowest, which it also tried at 24 other places. Another learned potential climbed from 32 copies of the lowest tops. DFT tried 2 of the lowest paths, and a lower one may exist. Moves between sites and conformers are taken to be faster than the step. One calculator jumped between all these structures, which is the likely cause of any warning on its trajectory's energy.", "known_errors": ["Against 15 barriers of small molecules on Ru, Rh, Ir and NiAl, derived from measurements (three are those of functionals that match molecular beams, one of them RPBE), the mean absolute error was 0.41 eV (46% of the mean size) in rev-vdW-DF2, 0.50 (55%) in r²SCAN+rVV10, 0.35 (39%) in optB88-vdW and 0.16 (18%) in RPBE. On average rev-vdW-DF2 put the 7 from the gas 0.56 eV (77%) too low, the 5 splittings on the surface 0.29 eV (31%) too low and the 3 recombinations 0.28 eV (22%) too high. In rev-vdW-DF2, 29 differences between them of over 0.2 eV (0.87 on average) were 58% off, and 86% had the right sign. So rev-vdW-DF2 missed our pass mark (0.2 eV and 25%, with differences under 50% off and 85% right in sign). RPBE met it. Trends between faces are barely tested. No measured case had a halogen, a precursor or a large ligand, or was on Mo or a silicide.", "A random 162 steps were searched again on PET-MAD alone, about three times as hard and from another seed. In rev-vdW-DF2 its top was over 0.1 eV lower (about 14% of a typical barrier) in 24, and that much higher in 11. Only 10 of the lower ones were converged saddles that lead to the products, and those were at most 0.5 eV lower.", "As a test of the program alone, VASP made r²SCAN+rVV10 single points on the same structures for 1099 steps of smaller fragments without spin. Its barriers differed from our DFT code's by a mean 0.004 eV (0.6% of their mean size), and by at most 0.03."], "outcome": "The top is a saddle that was converged on DFT's forces, with a negative curvature along its mode. DFT relaxations from its two sides gave the structures before and after it. Those could stop at 0.05 eV/Å, so either may be a shelf and no true minimum.", "top_above_the_reactants_eV": {"rev-vdW-DF2": 0.35, "r²SCAN+rVV10": 0.39, "optB88-vdW": 0.41, "RPBE": 0.39, "range": "0.06 eV, 16% of their mean size (0.06 eV without RPBE)"}, "top_above_the_free_molecule_eV": {"rev-vdW-DF2": -1.65, "r²SCAN+rVV10": -1.57, "optB88-vdW": -1.6, "RPBE": -0.4, "range": "1.25 eV, 96% of their mean size (0.08 eV without RPBE)", "signs": "agree"}, "reaction_energy_eV": {"rev-vdW-DF2": -0.49, "r²SCAN+rVV10": -0.49, "optB88-vdW": -0.43, "RPBE": -0.48, "range": "0.06 eV, 13% of their mean size (0.06 eV without RPBE)", "signs": "agree"}, "rates": {"about": "By transition-state theory, at kT/h over the highest in free energy of the top and the two sides, with no tunnelling, diffusion or count of equivalent paths. Where two fragments meet, a constant is per site, and is to be multiplied by both coverages. The adsorbate's atoms vibrate harmonically on a rigid slab, with imaginary modes and those under 50 cm⁻¹ raised to that, which understates the entropy of what is loosely bound.", "°C": [200, 300, 400], "forward": {"rev-vdW-DF2_zero_point_change_to_the_top_eV": -0.09, "rev-vdW-DF2_prefactor_over_the_top_at_300_°C_per_s": "1.0e+13", "log10_rate_constant_per_s": {"rev-vdW-DF2": [10.2, 10.7, 11.1], "r²SCAN+rVV10": [9.8, 10.4, 10.8], "optB88-vdW": [9.5, 10.2, 10.7], "RPBE": [9.8, 10.4, 10.9], "range": [0.7, 0.5, 0.4], "range_without_RPBE": [0.7, 0.5, 0.4]}}, "backward": {"rev-vdW-DF2_zero_point_change_to_the_top_eV": -0.05, "rev-vdW-DF2_prefactor_over_the_top_at_300_°C_per_s": "7.3e+12", "log10_rate_constant_per_s": {"rev-vdW-DF2": [4.3, 5.9, 7.0], "r²SCAN+rVV10": [4.0, 5.6, 6.7], "optB88-vdW": [4.4, 5.9, 7.0], "RPBE": [4.0, 5.6, 6.8], "range": [0.4, 0.3, 0.3], "range_without_RPBE": [0.4, 0.3, 0.3]}}, "from_the_gas": {"about": "Of an ideal gas that is trapped at every collision, and then either leaves or takes this step, on 15 sites a nm².", "collisions_per_site_and_s_at_10_Pa": [5900.0, 5300.0, 4900.0], "log10_chance_per_collision": {"rev-vdW-DF2": [0.0, 0.0, 0.0], "r²SCAN+rVV10": [0.0, 0.0, 0.0], "optB88-vdW": [0.0, 0.0, 0.0], "RPBE": [-0.1, -0.2, -0.5], "range": [0.1, 0.2, 0.5], "range_without_RPBE": [0.0, 0.0, 0.0]}}}, "in_rev-vdW-DF2": {"apart": {"SiH2Br2*": "Br to 1 Ti; Si to 1 Si and 1 Ti; H to 1 Ti; Br to 2 Ti", "SiHBr2*": "Br to 1 Ti (×2); Si to 1 Si and 2 Ti", "H*": "H to 2 Ti"}, "along_the_path": {"before": {"eV_against_the_top_on_the_structures_mesh": -0.35, "parting_Si2–H3_Å": 1.59, "bonded": "Br to 1 Ti; Si to 1 Si and 1 Ti; H to 1 Ti; Br to 2 Ti"}, "top": {"eV_against_the_top_on_the_structures_mesh": 0.0, "parting_Si2–H3_Å": 2.15, "bonded": "Br to 1 Ti; Si to 2 Si and 1 Ti; H to 1 Ti; Br to 2 Ti"}, "after": {"eV_against_the_top_on_the_structures_mesh": -0.09, "parting_Si2–H3_Å": 2.68, "bonded": "Br to 1 Ti; Si to 2 Si and 1 Ti; H to 1 Si and 1 Ti; Br to 2 Ti"}}, "at_the_top": {"bonds_to_the_slab_Å": {"Br1–Ti(s)": [2.61], "Si2–Si(s)": [2.42, 2.88], "Si2–Ti(s)": [2.56], "H3–Ti(s)": [1.86], "Br5–Ti(s)": [2.72, 2.8]}, "own_bonds_Å": {"Br1–Si2": 2.48, "Si2–H4": 1.5, "Si2–Br5": 2.85}, "bader_charge_e": -1.15, "bader_charges_e": {"Br1": -0.6, "Si2": 0.99, "H3": -0.37, "H4": -0.61, "Br5": -0.57}, "work_function_eV": {"clean": 4.38, "with_it": 4.64}, "d_band_centre_of_the_bonded_atoms_when_clean_eV": 1.04, "largest_move_of_a_slab_atom_Å": 0.26, "wavenumbers_cm-1": "648i 48 63 71 102 127 131 179 188 281 447 578 748 1304 2079", "structure_Å": "Br1 0.00 0.00 2.41; Si2 -1.33 -2.03 1.92; H3 -2.91 -0.85 1.07; H4 -1.39 -2.32 3.39; Br5 -3.08 -4.28 1.95; Ti(s) 0.61 0.85 0.02; Si(s) -0.84 -1.13 -0.78; Ti(s) -3.02 -2.38 0.01; Si(s) -0.35 -3.43 0.21; Ti(s) -2.09 -5.29 -0.47"}}, "doubts": ["Some of these results are doubtful; see the notes after them."], "notes_on_the_results": {"doubts": ["On PET-MAD the molecule broke as it landed in 35 of 112 tries, so it probably also has a faster way to split than this one."]}, "run_times": ["a search for a fragment's poses with the learned potential PET-MAD (77 atoms): 633 s on 16 vCPUs (AMD EPYC).", "a search for a step's saddles with the learned potential PET-MAD (77 atoms): 754 s on 16 vCPUs (Intel Xeon).", "rev-vdW-DF2 search for a saddle and its ends in our DFT code, with the learned potential PET-MAD choosing the steps, 2 runs (77 atoms): 361 to 799 s each on 16 vCPUs (Intel Xeon).", "rev-vdW-DF2 relaxation of a slab in our DFT code (72 atoms): 31 s on 16 vCPUs (AMD EPYC).", "rev-vdW-DF2 single point on a slab in our DFT code, with a search for lower electronic states, 3 runs (72 to 77 atoms): 14 to 344 s each on 16 vCPUs (AMD EPYC, Intel Xeon).", "r²SCAN+rVV10 single point on a slab in our DFT code, with a search for lower electronic states, 2 runs (72 to 77 atoms): 98 to 104 s each on 16 vCPUs (AMD EPYC).", "optB88-vdW single point on a slab in our DFT code, with a search for lower electronic states, 2 runs (72 to 77 atoms): 31 to 44 s each on 16 vCPUs (AMD EPYC).", "RPBE single point on a slab in our DFT code, with a search for lower electronic states, 2 runs (72 to 77 atoms): 28 to 40 s each on 16 vCPUs (AMD EPYC, Intel Xeon).", "searches for saddles and their ends with a learned potential, and not DFT (77 atoms): 16 s on one shared H100.", "rev-vdW-DF2 force constants of an adsorbate by finite differences in our DFT code (77 atoms): 580 s on 16 vCPUs (Intel Xeon)."]}